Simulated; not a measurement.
{"formula": "SrHfO3", "space_group": "Pnma", "property": "relaxed structure and ground state", "method": {"name": "B3LYP", "program": "dft", "in_general": "The crystal is relaxed with density functional theory in a plane-wave PAW code, using B3LYP, a hybrid functional that was fitted to molecules, with a fifth of exact exchange, with spin. DFT starts from a learned potential's guess (PET-MAD or PET-OMat) where that lies near the starting structure, and from the starting structure too where the guess goes far. A few collinear magnetic orders are tried wherever a moment survives, and the relaxation keeps the starting symmetry unless such an order lowers it. All this is at 0 K, for perfectly ordered crystals, without zero-point energy, spin–orbit coupling, a Hubbard U or long-range dispersion forces. Here r²SCAN relaxes each crystal first and searches its magnetic orders. B3LYP then relaxes it again on a coarser k-mesh, and its energy is corrected to the usual mesh by the change that r²SCAN shows between the two. In HSE06, where we tested it, that leaves an error of about 2 meV per atom in an insulator, and up to 20 in a metal. Where both functionals give a crystal no moments and a gap of over 0.15 eV, and r²SCAN shows that the coarser mesh displaces its structure, that is corrected in the same way."}, "structure": {"cell": {"a": 5.85, "b": 8.226, "c": 5.808}, "sites": [["Sr", "4c", 0.0274, 0.25, 0.4936], ["Hf", "4a", 0, 0, 0], ["O", "4c", 0.4834, 0.25, 0.5709], ["O", "8d", 0.218, 0.5373, 0.7178]], "relaxed_in": "B3LYP", "starting_structure": "a calculated one from the Materials Project", "before_relaxation": {"space_group": "Pnma", "cell": {"a": 5.777, "b": 8.141, "c": 5.761}, "sites": [["Sr", "4c", 0.0244, 0.25, 0.4948], ["Hf", "4a", 0, 0, 0], ["O", "4c", 0.4866, 0.25, 0.5663], ["O", "8d", 0.2193, 0.5348, 0.7193]]}}, "values": {"volume_Å3_per_atom": 13.97, "density_g_per_cm3": 7.47, "formation_energy_eV_per_atom": -3.652, "band_gap_eV": 6.13, "least_direct_gap_eV": 6.15, "magnetic_order": "none"}, "notes_on_the_results": {"notes": ["Relaxed SrHfO₃: space group Pnma, 20 atoms in the primitive cell, 13.97 Å³ per atom, 7.47 g/cm³", "Neighbours: Sr has 10 O at 2.54 to 3.29 Å [2 more O at 3.42 Å]. Hf has 6 O at 2.10 Å [HfO₆ octahedron]. O1 has 2 Hf at 2.10 Å (157° apart) and 4 Sr (2 at 2.54 to 2.71 and 2 at 3.21 to 3.29 Å). O2 has 2 Hf at 2.10 Å (158° apart) and 3 Sr (1 at 2.57, 1 at 2.80 and 1 at 2.92 Å). The shortest Sr–Hf distance is 3.45 Å.", "Formation energy: −3.652 eV per atom, from fcc Sr (space group Fm-3m), hcp Hf (space group P6_3/mmc) and O₂ molecules.", "Magnetism: no moments.", "r²SCAN had relaxed the crystal to 13.65 Å³ per atom.", "Band gap (B3LYP): 6.13 eV, indirect, from a point near k = (0.43, 0.09, 0.5) to Γ. The least direct gap is 6.15 eV, at Γ. On this structure r²SCAN's gap is 4.75 eV, and direct. Here k is in the reciprocal axes of the conventional cell."]}, "run_times": {"this_calculation": ["r²SCAN single point, 4 runs (20 atoms): from 7 s (18 k-points) to 18 s (150 k-points) on 4 vCPUs (AMD EPYC), summing to 54 s.", "r²SCAN relaxation (20 atoms, 36 k-points, 4 steps): 44 s on 4 vCPUs (Intel Xeon).", "B3LYP relaxation (20 atoms, 18 k-points, 5 steps): 54 s on 16 vCPUs (Intel Xeon).", "r²SCAN single point with band energies (20 atoms, 36 k-points, bands at 73 k-points): 10 s on 16 vCPUs (Intel Xeon).", "r²SCAN single point with band energies, 2 runs (20 atoms, 36 k-points): 9 s (bands at 7 k-points) and 15 s (bands at 25 k-points) on 4 vCPUs (AMD EPYC).", "B3LYP single point with band energies (20 atoms, 24 k-points, bands at 3 k-points): 41 s on 16 vCPUs (Intel Xeon).", "Together these used 36 vCPU-minutes."]}}